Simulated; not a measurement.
{"formula": "Fe2V3P6O24Te", "space_group": "P1", "property": "Bader charges", "method": {"name": "r²SCAN+U (U = 2.5 eV on Fe and 1 eV on V), with Bader's analysis of the density", "program": "our DFT code", "known_error": "In our tests on over 100 crystals, our DFT code's and VASP's mean charges of an element differed by 0.01 e in the median, and by about 0.3 e at most, in perchlorates, where our DFT code's match a calculation with all the electrons."}, "notes": ["Sites are numbered by element in the order of the structure's list, and are given only where an element's atoms differ by 0.05 e or more.", "A Bader charge is not an oxidation state: in a salt it's usually smaller, and in an alloy it also counts how the atoms share the space.", "Our own script averages the atoms' charges, and gives any maximum of the density on a bond between two like atoms of a non-metal or metalloid to those atoms.", "The values leave out spin–orbit coupling.", "The remaining notes are on the crystal's structure and ground state.", "In our tests on oxides, the gap in r²SCAN with a U missed measured ones by 0.5 eV on average, and was about as often too wide as too narrow.", "r²SCAN+U can choose the wrong magnetic order, or give one to a crystal that really has none.", "With a U, an order of the d orbitals can distort a crystal far more than it really does."], "caution": "The crystal's structure or ground state is in some doubt; see the notes after the results.", "values": {"mean_charges_e": {"Fe": 1.58, "V": 2.17, "P": 3.9, "O": -1.48, "Te": 2.56}, "charges_of_unlike_sites_e": {"V1": 2.1, "V2": 2.32, "V3": 2.08, "O1": -1.51, "O2": -1.45, "O3": -1.51, "O4": -1.51, "O5": -1.48, "O6": -1.52, "O7": -1.45, "O8": -1.51, "O9": -1.45, "O10": -1.48, "O11": -1.5, "O12": -1.53, "O13": -1.44, "O14": -1.45, "O15": -1.51, "O16": -1.52, "O17": -1.44, "O18": -1.47, "O19": -1.51, "O20": -1.5, "O21": -1.43, "O22": -1.45, "O23": -1.47, "O24": -1.5}, "mean_basin_volumes_Å3": {"Fe": 11.2, "V": 7.5, "P": 2.8, "O": 15.1, "Te": 14.6}}, "structure": {"cell": {"a": 8.424, "b": 8.489, "c": 8.495, "alpha": 61.22, "beta": 61.69, "gamma": 61.45}, "sites": [["Fe", "1a", 0, 0, 0], ["Fe", "1a", 0.5001, 0.4968, 0.5061], ["V", "1a", 0.3526, 0.3571, 0.3559], ["V", "1a", 0.6481, 0.6493, 0.6476], ["V", "1a", 0.8607, 0.8618, 0.8611], ["P", "1a", 0.0502, 0.465, 0.7493], ["P", "1a", 0.2543, 0.9435, 0.558], ["P", "1a", 0.4608, 0.7492, 0.0476], ["P", "1a", 0.5544, 0.2539, 0.9394], ["P", "1a", 0.7506, 0.0487, 0.4608], ["P", "1a", 0.9379, 0.5537, 0.2562], ["O", "1a", 0.016, 0.6177, 0.815], ["O", "1a", 0.0539, 0.2673, 0.9157], ["O", "1a", 0.0967, 0.9389, 0.7502], ["O", "1a", 0.1036, 0.4833, 0.3244], ["O", "1a", 0.1904, 0.9432, 0.417], ["O", "1a", 0.2442, 0.4384, 0.5929], ["O", "1a", 0.2609, 0.9148, 0.0552], ["O", "1a", 0.3187, 0.1096, 0.4911], ["O", "1a", 0.4178, 0.7509, 0.5864], ["O", "1a", 0.4204, 0.1944, 0.9214], ["O", "1a", 0.4312, 0.5886, 0.2386], ["O", "1a", 0.4735, 0.3139, 0.1092], ["O", "1a", 0.5052, 0.6909, 0.8824], ["O", "1a", 0.5908, 0.4182, 0.7495], ["O", "1a", 0.5919, 0.2412, 0.4329], ["O", "1a", 0.6137, 0.8116, 0.0204], ["O", "1a", 0.6918, 0.886, 0.4981], ["O", "1a", 0.7443, 0.585, 0.416], ["O", "1a", 0.7488, 0.0941, 0.9418], ["O", "1a", 0.8144, 0.0133, 0.6167], ["O", "1a", 0.8881, 0.5087, 0.6841], ["O", "1a", 0.9178, 0.0589, 0.2632], ["O", "1a", 0.9356, 0.4105, 0.1969], ["O", "1a", 0.9416, 0.7437, 0.0939], ["Te", "1a", 0.1522, 0.153, 0.1485]], "relaxed_in": "r²SCAN+U (U = 2.5 eV on Fe and 1 eV on V)", "starting_structure": "a calculated one from the Materials Project"}, "ground_state": {"method": "r²SCAN+U", "program": "our DFT code", "energy_above_hull_meV_per_atom": 49, "magnetic_order": "antiferromagnetic", "kind_of_order_is_decided_in_this_method": false}, "notes_on_the_results": {"notes": ["The remaining notes are on the crystal's structure and ground state.", "The crystal's relaxation began in space group R3 with 36 atoms in the primitive cell, and didn't keep that symmetry.", "The magnetic order is undecided, since the lowest states are too close to rank with confidence."]}, "run_times": {"this_property": ["Our DFT code, r²SCAN+U single point with Bader charges (72 atoms, 60 k-points, spin-polarised): 23 min on 16 vCPUs (AMD EPYC)."]}}